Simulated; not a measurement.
{"formula": "Rb2Hg3S4", "space_group": "Ibam", "property": "point defect", "of": {"defect": "interstitial S"}, "method": {"name": "r²SCAN+rVV10 supercell at one k-point, searched from several starting structures in PBEsol, corrected for its size, and set against HSE06's band edges", "program": "VASP 6.6.1, with our DFT code for the band edges and the permittivity, and pydefect 0.10.1 for the correction"}, "notes": ["Charges from +2 to −2 were calculated, in a supercell of 54 atoms whose images lie 11.3 Å apart. There, at one mean-value k-point, away from Γ, VASP relaxed 16 defect structures with PBEsol, and then, with r²SCAN+rVV10, the best at each charge that the defect held. A relaxation stops, often at its first step in the second functional, once it is predicted to gain under 4 meV more in the first or 8 meV in the second, and that gain is counted. One that runs out of steps may have up to 50 meV left. The size correction (after Kumagai and Oba) uses a static permittivity of 9 to 28 by axis.", "The remaining notes are on the crystal's structure and ground state.", "The gap in r²SCAN+rVV10 is typically 20 to 30% too narrow, by our tests."], "caution": "Some of these results are doubtful; see the notes after them.", "values": {"host_band_gap_eV": 2.73, "stable_charges": [2, 0, -2], "transition_levels": [{"charges": "+2/0", "above_valence_band_eV": 0.8, "below_conduction_band_eV": 1.93}, {"charges": "0/-2", "above_valence_band_eV": 2.5, "below_conduction_band_eV": 0.23}], "formation_energy_with_fermi_level_at_valence_band_top_eV": {"+2": -0.76, "+1": 0.22, "0": 0.84, "-2": 5.84}, "formation_energy_with_fermi_level_in_mid_gap_eV": 0.84, "growth_for_these_energies": {"favours_the_defect": "most", "chemical_potentials_from_elements_at_0_K_eV": {"S": -0.05}, "in_equilibrium_with": ["solid HgS from the Materials Project", "solid Rb₂S₅ from the Materials Project"]}, "opposite_growth": {"chemical_potentials_from_elements_at_0_K_eV": {"S": -0.68}, "in_equilibrium_with": ["elemental Hg", "solid Rb₂HgS₂ from our own calculations"], "adds_to_formation_energy_eV": 0.62}, "capture_of_a_carrier": {"charge_before": 2, "captures": "electron", "zero_phonon_line_eV": 1.75, "relaxation_energy_eV": 1.21, "mean_phonon_energy_meV": null, "huang_rhys_factor": null, "classical_barrier_to_nonradiative_capture_eV": null, "emission_peak_if_radiative_eV": null, "emission_width_at_300_K_eV": null}}, "structure": {"cell": {"a": 6.2, "b": 11.28, "c": 14.029}, "sites": [["Rb", "8j", 0.2379, 0.3797, 0], ["Hg", "4a", 0, 0, 0.25], ["Hg", "8g", 0, 0.3435, 0.25], ["S", "16k", 0.2256, 0.1316, 0.1354]], "relaxed_in": "r²SCAN+rVV10", "starting_structure": "a calculated one from the Open Quantum Materials Database"}, "ground_state": {"method": "r²SCAN+rVV10", "program": "our DFT code", "energy_above_hull_meV_per_atom": 0, "magnetic_order": "none"}, "notes_on_the_results": {"notes": ["Aligned by the mean electrostatic potential, HSE06's valence-band top lies 0.39 eV below r²SCAN+rVV10's, and its conduction-band bottom 0.24 eV above r²SCAN+rVV10's, whose gap is 2.11 eV with the supercell's settings. These values leave out spin–orbit coupling, which hardly changes the ground state's gap. Unless it is said below, a deep level stays put while those edges move, so its depth changes by that edge's shift.", "The level (+2/0) takes more than one electron at once (negative U), and there the charge +1 lies 0.18 eV higher. The level (0/−2) takes more than one electron at once (negative U), and there the charge −1 lies 0.51 eV higher with its hole self-trapped (and its self-interaction taken out).", "At a charge of −2, it has 3 Hg at 2.42 to 2.71 Å and 1 Rb at 2.97 Å, and 2 S atoms have moved 1.0 Å away from it. At a charge of 0, it has 1 S at 2.06 Å and 1 Hg at 2.35 Å, and one S atom has moved 1.0 Å away from it. At a charge of +2, it has 2 S at 2.07 Å, and 2 S atoms have moved 0.7 to 0.8 Å off their sites.", "From its element at 0 K, whatever else that would form, it costs 0.05 eV less.", "At a charge of +2 the defect can capture an electron from the conduction-band bottom, which frees 1.75 eV. The atoms then rearrange, by 22.4 amu^½ Å in mass-weighted distance, and give 1.21 eV to phonons, so the emission peaks at 0.53 eV. Of that relaxation, 0.20 eV is the correction for the cell's size, mostly for the ions' polarisation beyond it. The motion and its forces are only those within the cell. An atom moves by 1.5 Å or more, so that distance is too long if a like site lies nearer. By the forces that set off that motion, the phonons' mean energy is 17 meV, and so the Huang–Rhys factor is 71. That makes the band 0.34 eV wide at half its height in the cold, and 0.60 eV at 300 K. The two states' parabolas cross 0.06 eV up, which is the classical barrier to capture without light. Any error in HSE06's gap passes into these energies. This capture is at the level (+2/+1), 0.98 eV above the valence-band top and 1.75 eV below the conduction-band bottom. That isn't among the levels above, since the state at a charge of +1 misses being stable by 0.18 eV where it comes nearest. In that state, with one unpaired electron and 64% of the atoms' spin on two S, it has 1 S at 1.99 Å and 1 Hg at 2.39 Å, and one S atom has moved 1.0 Å away from it. One pair of parabolas doesn't describe so long a move, so the phonons' energy, the Huang–Rhys factor and the barrier can't be trusted. By these energies so much of what the capture frees goes to phonons that it would hardly give light, so its peak and width are only for information. In our tests in GaN, this method's emission peaks were 0.15 to 0.9 eV too low.", "That near the conduction-band bottom, and at so high a charge, (0/−2) may not lie in the gap at all, given the error of the correction for the cell's size.", "With the Fermi level at the valence-band top, the formation energy is 3.85 eV at a charge of −1. By these runs that charge is never stable.", "With the Fermi level less than 0.38 eV above the valence-band top its energy is below zero, so it would form until it had pushed the Fermi level back.", "The level (0/−2) lies inside r²SCAN's own conduction band, and would leave the gap if it moved with that edge to HSE06's. Each charge's spin was chosen at a k-point that splits degenerate levels, and in PBEsol unless another came close there, so a higher one may be the true one. Only its likeliest places were calculated, so a lower one may have been missed. Only the nearest neighbours are listed, so longer bonds may be left out. HSE06 often makes so wide a gap too narrow, by a few tenths of an eV or, in the widest, by over 2 eV, so levels may lie further from one edge or both than is given, and one just inside the true gap may be missed. The edges' error also passes into the formation energies of charged states, and of those with a shallow or localised carrier."], "on_the_method": {"known_error": "This sort of defect wasn't checked systematically, but donors' levels deeper than 0.1 eV were 0.4 eV from measured ones on average, and anion vacancies' 0.6 eV; formation energies were 0.5 eV off for Schottky and Frenkel pairs, nearly all in halides, and a like calculation of neutral oxygen vacancies was 0.8 eV off."}}, "run_times": {"this_property": ["Our DFT code, r²SCAN single point, 2 runs (18 atoms): 13 s (24 k-points) and 29 s (80 k-points) on 4 vCPUs (Intel Xeon).", "Our DFT code, r²SCAN single point with band energies, 2 runs (18 atoms, 24 k-points): 11 s (bands at 33 k-points) and 16 s (bands at 59 k-points) on 16 vCPUs (Intel Xeon).", "Our DFT code, r²SCAN single point with band energies (18 atoms, 45 k-points, bands at 4 k-points): 19 s on 4 vCPUs (Intel Xeon).", "Our DFT code, HSE06 single point with band energies (18 atoms, 24 k-points, bands at 2 k-points): 3.3 min on 16 vCPUs (Intel Xeon).", "Our DFT code, r²SCAN DFPT Γ-point phonons, permittivity and Born charges with their ground state (18 atoms, 45 k-points, further k-points of its own for the field's response): 2.4 min on 16 vCPUs (Intel Xeon).", "pydefect, finite-size charge corrections, 23 runs: 2 to 9 s each on 4 vCPUs (AMD EPYC), summing to 70 s.", "Its runs, timed or not, include those on the perfect crystal, and any on an element, but not those behind its hull of competing phases."]}}